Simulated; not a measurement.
{"formula": "LaScRh2Ga2", "space_group": "P-3m1", "property": "Bader charges", "method": {"name": "r²SCAN, with Bader's analysis of the density", "program": "our DFT code", "known_error": "In our tests on over 100 crystals, our DFT code's and VASP's mean charges of an element differed by 0.01 e in the median, and by about 0.3 e at most, in perchlorates, where our DFT code's match a calculation with all the electrons."}, "notes": ["A Bader charge is not an oxidation state: in a salt it's usually smaller, and in an alloy it also counts how the atoms share the space.", "Our own script averages the atoms' charges, and gives any maximum of the density on a bond between two like atoms of a non-metal or metalloid to those atoms.", "Electrons between the atoms, as in an electride, count as an atom's unless the density has a maximum there."], "values": {"mean_charges_e": {"La": 1.51, "Sc": 1.55, "Rh": -1.26, "Ga": -0.27}, "mean_basin_volumes_Å3": {"La": 24.2, "Sc": 10.2, "Rh": 23.0, "Ga": 19.0}}, "structure": {"cell": {"a": 4.358, "c": 7.19}, "sites": [["La", "1a", 0, 0, 0], ["Sc", "1b", 0, 0, 0.5], ["Rh", "2d", "1/3", "2/3", 0.3588], ["Ga", "2d", "1/3", "2/3", 0.718]], "relaxed_in": "r²SCAN", "starting_structure": "a calculated one from the Alexandria database"}, "ground_state": {"method": "r²SCAN", "program": "our DFT code", "energy_above_hull_meV_per_atom": 33, "magnetic_order": "none"}, "run_times": {"this_property": ["Our DFT code, r²SCAN single point with Bader charges (6 atoms, 972 k-points): 27 s on 4 vCPUs (AMD EPYC)."]}}